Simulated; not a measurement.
{"formula": "ScPtGaGe", "space_group": "Amm2", "property": "orbital make-up of the electronic states", "method": {"name": "r²SCAN, with Löwdin's projections of the states", "program": "our DFT code", "known_error": "In our tests on 61 crystals, our DFT code and VASP agreed within 0.05 eV on a centre and 1 point on a share nine times in ten, but another choice of orbitals often changes a share by 10 to 60% of itself, and typically moves a centre by 0.1 eV, or by 0.3 for an early metal's d and 0.7 for a metal's p."}, "notes": ["Our DFT code projects the states on free atoms' orbitals, made orthogonal by Löwdin's method, and our own script averages over energy, so counts and shares are approximate.", "A shell's centre is the mean energy of the middle 80% of its filled states, over all its element's atoms, and its marks are the means around their 10% and 90% points. Its count includes its share of the bonds, so a formally empty shell has one too.", "Energies are from the Fermi level, and states are counted down to −12 eV, or −17 for Sc 3d, Ga 4s, Ga 4p, Ge 4s and Ge 4p. A shell may have gaps between its marks, so its centre is a mean and needn't be a level. Weight in a distant band can pull a mark far out, and the centre too.", "Densities of states are of both spins, and are converged to about 5%, except beside narrow peaks and in dips. Those at the Fermi level are averaged over about 0.1 eV, so beside a steep edge they take in its tail.", "The rest of the states lies in shells that aren't named, such as most elements' outer s, or in no orbital, as between the atoms. Most metals' empty p shells aren't projected on, so their neighbours' counts and shares take in part of that weight.", "The d shell of Sc is wide enough to take in part of the neighbours' states, so its weight in the filled states and at the Fermi level can be too high.", "These states are calculated without spin–orbit coupling, which would split Pt 5d."], "values": {"filled_shells": {"Sc 3d": {"electrons_per_atom": 1.9, "centre_eV": -2.66, "lower_mark_eV": -7.2, "upper_mark_eV": -0.5}, "Pt 5d": {"electrons_per_atom": 8.9, "centre_eV": -4.55, "lower_mark_eV": -6.3, "upper_mark_eV": -2.6}, "Ga 4s": {"electrons_per_atom": 1.1, "centre_eV": -7.71, "lower_mark_eV": -10.7, "upper_mark_eV": -2.7}, "Ga 4p": {"electrons_per_atom": 2.4, "centre_eV": -4.27, "lower_mark_eV": -9.2, "upper_mark_eV": -1.2}, "Ge 4s": {"electrons_per_atom": 1.4, "centre_eV": -9.69, "lower_mark_eV": -12.0, "upper_mark_eV": -3.5}, "Ge 4p": {"electrons_per_atom": 2.9, "centre_eV": -4.38, "lower_mark_eV": -8.2, "upper_mark_eV": -1.4}}, "states_at_the_fermi_level_per_eV_per_atom": 0.4, "mean_states_per_eV_per_atom_in_ranges_from_the_fermi_level": {"−1.5 to 0 eV": 0.3, "−0.3 to 0 eV": 0.24, "0 to 0.3 eV": 0.51, "0 to 1.5 eV": 0.65}, "shares_at_the_fermi_level_percent": {"Sc 3d": 42, "Pt 5d": 17, "Ga 4p": 13, "Ge 4p": 10, "Ga 4s": 6, "Ge 4s": 5, "the rest": 6}, "states_at_the_fermi_level_per_eV_per_atom_of_its_element": {"Sc 3d": 0.67, "Pt 5d": 0.28, "Ga 4s": 0.096, "Ga 4p": 0.2, "Ge 4s": 0.086, "Ge 4p": 0.17}}, "structure": {"cell": {"a": 6.518, "b": 4.217, "c": 9.851}, "sites": [["Sc", "2a", 0, 0, 0], ["Sc", "2b", 0.5, 0, 0.1647], ["Pt", "2a", 0, 0, 0.2837], ["Pt", "2b", 0.5, 0, 0.8772], ["Ga", "4c", 0.2015, 0, 0.7092], ["Ge", "4c", 0.2927, 0, 0.4581]], "relaxed_in": "r²SCAN", "starting_structure": "a calculated one from the Open Quantum Materials Database"}, "ground_state": {"method": "r²SCAN", "program": "our DFT code", "energy_above_hull_meV_per_atom": 70, "magnetic_order": "none"}, "notes_on_the_results": {"notes": ["Within 1.5 eV of the Fermi level the density of states, per eV and atom and averaged over about 0.1 eV, is highest (1.07) at +1.35 eV. Within 1.5 eV of the Fermi level it is lowest (0.14) at −0.30 eV."]}, "run_times": {"this_property": ["Our DFT code, r²SCAN single point with density of states (8 atoms, 486 k-points, 2,890-point k-mesh for the density of states): 69 s on 16 vCPUs (Intel Xeon)."]}}